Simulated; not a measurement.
{"formula": "C17H9F4N", "space_group": "P-1", "property": "spin–orbit splittings at the band edges", "method": {"name": "r²SCAN with spin–orbit coupling", "program": "dft", "known_error": "In our tests on 11 semiconductors with no atom heavier than tellurium, r²SCAN's split-off energies were typically 5% under the measured ones (in Carrier and Wei, arXiv:cond-mat/0403409), while its gaps are usually too narrow, and its spin splittings have had only one test against measurement (Sakano et al., arXiv:1205.3005)."}, "notes": ["The bands, and so the gap, were made self-consistent with spin–orbit coupling, with no atom moved.", "The crystal has an inversion, which with time reversal keeps every level twofold, so no band's spins are split.", "Coordinates of k are in the reciprocal axes of the conventional cell.", "The remaining notes are on the crystal's structure and ground state.", "In a crystal of molecules, the gap in r²SCAN+rVV10 was typically 35 to 45% narrower than by G₀W₀ in our tests."], "structure": {"cell": {"a": 5.954, "b": 7.209, "c": 14.386, "alpha": 91.32, "beta": 101.6, "gamma": 93.45}, "sites": [["C", "2i", 0.0189, 0.276, 0.2494], ["C", "2i", 0.0017, 0.2065, 0.7752], ["C", "2i", 0.0521, 0.7353, 0.8487], ["C", "2i", 0.0615, 0.76, 0.5875], ["C", "2i", 0.0742, 0.2634, 0.6117], ["C", "2i", 0.0793, 0.2159, 0.8726], ["C", "2i", 0.1441, 0.6884, 0.433], ["C", "2i", 0.1341, 0.7733, 0.6916], ["C", "2i", 0.1568, 0.1919, 0.4577], ["C", "2i", 0.1437, 0.2743, 0.7157], ["C", "2i", 0.2101, 0.6993, 0.531], ["C", "2i", 0.2245, 0.204, 0.5556], ["C", "2i", 0.2768, 0.7977, 0.8896], ["C", "2i", 0.3577, 0.3521, 0.7625], ["C", "2i", 0.3596, 0.8354, 0.7339], ["C", "2i", 0.4167, 0.3567, 0.8606], ["C", "2i", 0.4304, 0.8481, 0.832], ["H", "2i", 0.0675, 0.3053, 0.1065], ["H", "2i", 0.1935, 0.3269, 0.2807], ["H", "2i", 0.2601, 0.6372, 0.3908], ["H", "2i", 0.2718, 0.1383, 0.4155], ["H", "2i", 0.3327, 0.8066, 0.966], ["H", "2i", 0.3771, 0.6547, 0.5644], ["H", "2i", 0.3927, 0.162, 0.589], ["H", "2i", 0.3949, 0.1019, 0.1365], ["H", "2i", 0.4791, 0.8772, 0.6894], ["N", "2i", 0.2816, 0.2893, 0.9148], ["F", "2i", 0.0567, 0.855, 0.0722], ["F", "2i", 0.2074, 0.8742, 0.2609], ["F", "2i", 0.3778, 0.5677, 0.097], ["F", "2i", 0.4932, 0.5726, 0.2867]], "relaxed_in": "r²SCAN+rVV10", "starting_structure": "a measured one from the Crystallography Open Database"}, "values": {"r²SCAN_gap_without_the_coupling_eV": 3.03, "r²SCAN_gap_with_the_coupling_eV": 3.03, "valence_top_at": "zone-boundary point k = (0, 0, 0.5)", "conduction_bottom_at": "zone-boundary point k = (0.5, 0, −0.5)", "valence_spin_splitting_meV": 0, "valence_spin_splitting_coefficient_α_eV_Å": 0, "conduction_spin_splitting_meV": 0, "conduction_spin_splitting_coefficient_α_eV_Å": 0}, "ground_state": {"method": "r²SCAN+rVV10", "program": "dft", "energy_above_hull_meV_per_atom": 307, "magnetic_order": "none"}, "notes_on_the_results": {"notes": ["Without the coupling, neither edge is a threefold level that lies clear of the other bands, so no split-off energy is given.", "The remaining notes are on the crystal's structure and ground state.", "Its volume ends 8% smaller than in the measured structure from which it began. The calculation leaves out thermal and zero-point expansion."]}, "run_times": {"this_property": ["r²SCAN single point, 2 runs (62 atoms): 13 s (24 k-points) and 18 s (80 k-points) on 16 vCPUs.", "r²SCAN single point with band energies, 2 runs (62 atoms, 24 k-points): 17 s (bands at 29 k-points) and 18 s (bands at 52 k-points) on 16 vCPUs.", "r²SCAN+SOC single point with band energies (62 atoms, 24 k-points, with a search for the band edges over many further k-points): 24 s on 16 vCPUs (AMD EPYC).", "Together these used 24 vCPU-minutes."]}}